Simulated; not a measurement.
{"formula": "SrMnIrP2", "space_group": "I-4m2", "property": "electric field gradients and quadrupole couplings", "method": {"name": "r²SCAN", "program": "dft", "known_error": "These runs use the DFT code's usual PAW data, as the ground state did."}, "notes": ["The gradients are for atoms at rest. Vzz is the tensor's principal value of largest size. A coupling is the size of eQVzz/h, for the isotope's tabulated quadrupole moment Q (Stone, IAEA, INDC(NDS)-0833, 2021).", "Spin–orbit coupling is left out, which can move the gradients at and beside Ir. In our tests it moved some heavy elements' by next to nothing, and Bi's in Bi₂Se₃ by over half.", "The gradients are those of the magnetic state, whose order, uneven filling of the orbitals or slight distortion can give a site a gradient or an asymmetry that the structure's symmetry forbids. Where it makes a site's atoms differ, the largest is given. An NQR line leaves out the hyperfine field of that order, which would split it.", "The remaining notes are on the crystal's structure and ground state.", "r²SCAN can give a metal moments that are too large, or that the real one lacks, and can choose the wrong order."], "caution": "Some of these results are doubtful; see the notes after them.", "values": {"sites": {"Sr": {"Vzz_1e21_V_per_m2": -2.58, "asymmetry": 0.0, "isotope": "87Sr", "quadrupole_coupling_size_MHz": 19.0, "highest_NQR_line_MHz": 3.17}, "Mn": {"Vzz_1e21_V_per_m2": 1.61, "asymmetry": 0.02, "isotope": "55Mn", "quadrupole_coupling_size_MHz": 12.8, "highest_NQR_line_MHz": 3.85}, "Ir": {"Vzz_1e21_V_per_m2": 16.4, "asymmetry": 0.0, "Vzz_axis": "along c", "isotope": "191Ir", "quadrupole_coupling_size_MHz": 324, "highest_NQR_line_MHz": 162}, "P": {"Vzz_1e21_V_per_m2": -3.51, "asymmetry": 0.95}}}, "structure": {"cell": {"a": 3.953, "c": 11.882}, "sites": [["Sr", "2a", 0, 0, 0], ["Mn", "2c", 0, 0.5, 0.25], ["Ir", "2d", 0, 0.5, 0.75], ["P", "4e", 0, 0, 0.3571]], "relaxed_in": "r²SCAN", "starting_structure": "a calculated one from the Alexandria database"}, "ground_state": {"method": "r²SCAN", "program": "dft", "energy_above_hull_meV_per_atom": 98, "magnetic_order": "antiferromagnetic"}, "notes_on_the_results": {"notes": ["By Löwdin's projections in the DFT code, Ir's d orbitals hold 8.09 electrons, and dxy + dx²−y² − (dxz + dyz)/2 − dz² is −0.06, with z along the axis of Vzz. These counts move charge from anions to cations, so they compare only between sites with like neighbours, and to about 0.03 electron. A positive imbalance makes Vzz more positive, but uneven p orbitals, which aren't counted, often outweigh it.", "The gradient at Ir is less sure than the known error says.", "At Sr, Mn and P, a coarser mesh of k-points may change the gradient by up to a quarter, or by 0.04 × 10²¹ V/m² where it is small.", "Where the asymmetry is near 1, Vzz's sign and axis say little."]}, "run_times": {"this_property": ["r²SCAN single point with electric field gradients (10 atoms, 2,200 k-points, spin-polarised): 2.0 min on 16 vCPUs (Intel Xeon).", "r²SCAN single point with electric field gradients on a coarser k-mesh as a check (10 atoms, 1,024 k-points, spin-polarised): 75 s on 16 vCPUs (Intel Xeon).", "r²SCAN single point (10 atoms, 504 k-points, spin-polarised): 52 s on 16 vCPUs (AMD EPYC).", "Together these used 67 vCPU-minutes."]}}